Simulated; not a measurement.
{"material": "amorphous Hf₀.₈Al₀.₂O₁.₃₈N₀.₃₅ on monolayer WSe₂", "family": "amorphous insulators on monolayer channels", "design": {"channel": "WSe2", "host": "Hf", "guest": "Al", "share": 0.2, "nitrogen": 0.2}, "what": "one cell of amorphous Hf₀.₈Al₀.₂O₁.₃₈N₀.₃₅", "formula": "Al8Hf32N14O55", "method": "Quenched from the melt with the learned potential PET-MAD, which also gave the vibrations, and relaxed with its cell in r²SCAN (our DFT code). The gap with vibrations is from one snapshot, so its difference from the gap at rest is noisy. A gap is at Γ. It passes over one filled level for every 20 anions, and up to as many empty ones that are spread over fewer than ten atoms. The optical permittivity is from r²SCAN in VASP.", "check_against_measurements": {"summary": "This method failed its check, against 20 barriers for holes by photoemission on MoS₂ and WS₂ of one or more layers. A change of insulator was 1.31 eV off (root mean square), where 0.5 was allowed and predicting no change gives 1.28. The values were 1.0 eV off, and the worst, one each of TiO₂ and ZnO, 2.5 eV. Three changes of channel on silica were 0.95 eV off, against 0.57. Six conduction edges by internal photoemission were from 0.4 eV too low to 1.4 eV too high. These figures are from before hydrogen was tethered to the anions in the melt. The channel's gap, which the barrier for electrons subtracts, is unchecked, as are the density, the permittivity and the bonds.", "properties": {}}, "caveats": ["By our own rule, a cell is partly crystallised if its cations' strongest Bragg peak is over half a perfect crystal's. Glassy ones have 0.15 to 0.4 of it, and some lie between.", "The hybrid's gaps of these glasses can miss those of real films by about 2 eV either way. Silica's is 9.9 eV against a measured 8.9 (Afanas'ev and Stesmans, 2000)."], "quench_ps": 14.1, "partly_crystallised": false, "density_g_cm3": 8.421, "optical_permittivity_zz": 4.451, "gap_ev": {"r2scan": 3.586, "hse06": 4.452, "dielectric_dependent_pbe0": 4.993, "dielectric_dependent_pbe0_with_vibrations": 5.019}, "cations": {"Al": {"anions_around": 4.5, "median_bond_angstrom": 1.812}, "Hf": {"anions_around": 6.156, "median_bond_angstrom": 2.121}}, "largest_force_left_ev_angstrom": 0.049, "structure_from_learned_potential": {"lattice_angstrom": [[11.137, 0.0, 0.0], [0.0, 11.137, 0.0], [0.0, 0.0, 11.137]], "sites_fractional": [["Hf", 0.898, 0.4064, 0.4984], ["O", 0.9236, 0.9553, 0.4132], ["N", 0.7372, 0.3558, 0.5743], ["Hf", 0.1806, 0.4312, 0.1024], ["Hf", 0.8117, 0.6428, 0.3708], ["Hf", 0.0006, 0.71, 0.1479], ["O", 0.0627, 0.4516, 0.3942], ["Hf", 0.4466, 0.3075, 0.205], ["Hf", 0.7585, 0.4206, 0.75], ["O", 0.4393, 0.5742, 0.4651], ["Al", 0.1141, 0.3029, 0.3761], ["N", 0.763, 0.4692, 0.3722], ["O", 0.2937, 0.5637, 0.9863], ["Hf", 0.7822, 0.9884, 0.0601], ["Hf", 0.3212, 0.1212, 0.9446], ["Hf", 0.605, 0.4687, 0.4987], ["Hf", 0.9731, 0.8553, 0.5638], ["O", 0.165, 0.5714, 0.573], ["Hf", 0.7426, 0.9691, 0.7503], ["O", 0.3947, 0.1018, 0.5528], ["O", 0.6341, 0.2742, 0.7787], ["O", 0.2947, 0.9554, 0.6814], ["O", 0.081, 0.1624, 0.2923], ["Hf", 0.6125, 0.2591, 0.9649], ["O", 0.2656, 0.7108, 0.7616], ["O", 0.6161, 0.3679, 0.1286], ["Al", 0.2564, 0.5695, 0.8366], ["O", 0.1184, 0.7708, 0.4771], ["O", 0.6575, 0.8497, 0.0742], ["N", 0.0674, 0.9902, 0.6431], ["N", 0.7822, 0.8538, 0.5899], ["O", 0.4822, 0.3258, 0.565], ["O", 0.4074, 0.9665, 0.9216], ["O", 0.8946, 0.9731, 0.8702], ["Hf", 0.2828, 0.7306, 0.0948], ["O", 0.748, 0.1672, 0.036], ["O", 0.5498, 0.8991, 0.4433], ["N", 0.9671, 0.639, 0.9744], ["O", 0.3929, 0.2213, 0.8128], ["Hf", 0.551, 0.8546, 0.9185], ["O", 0.4494, 0.7227, 0.0038], ["O", 0.7754, 0.0049, 0.2385], ["N", 0.829, 0.1261, 0.6937], ["Hf", 0.844, 0.5283, 0.0318], ["Hf", 0.2281, 0.8507, 0.3595], ["O", 0.9891, 0.25, 0.8867], ["N", 0.9226, 0.6045, 0.5327], ["Hf", 0.0033, 0.5813, 0.7], ["O", 0.7806, 0.374, 0.9382], ["Al", 0.0678, 0.6076, 0.4447], ["O", 0.9358, 0.4088, 0.6827], ["O", 0.9688, 0.2472, 0.4546], ["Al", 0.7028, 0.3581, 0.2677], ["O", 0.3591, 0.7926, 0.5038], ["O", 0.7372, 0.1141, 0.4397], ["Hf", 0.4584, 0.9329, 0.5995], ["N", 0.8285, 0.6358, 0.1799], ["O", 0.9293, 0.8618, 0.0601], ["O", 0.5609, 0.3392, 0.3481], ["O", 0.6489, 0.0149, 0.9097], ["N", 0.3623, 0.7804, 0.2557], ["O", 0.3824, 0.4633, 0.1597], ["Hf", 0.7305, 0.9317, 0.4152], ["O", 0.6954, 0.7817, 0.3092], ["O", 0.3534, 0.5044, 0.7279], ["O", 0.234, 0.2553, 0.4764], ["O", 0.9577, 0.0906, 0.1058], ["O", 0.6704, 0.6052, 0.0122], ["Hf", 0.5011, 0.5485, 0.0468], ["Hf", 0.326, 0.6357, 0.5966], ["Hf", 0.9091, 0.2615, 0.0499], ["Hf", 0.5016, 0.7281, 0.3648], ["N", 0.0181, 0.7695, 0.7392], ["O", 0.6556, 0.6514, 0.493], ["Al", 0.3961, 0.2325, 0.4667], ["Hf", 0.1731, 0.8741, 0.7892], ["O", 0.2156, 0.3088, 0.9663], ["Al", 0.123, 0.3237, 0.8357], ["O", 0.1739, 0.8174, 0.9766], ["Hf", 0.9928, 0.1037, 0.773], ["O", 0.5134, 0.4171, 0.922], ["O", 0.3914, 0.1746, 0.3163], ["O", 0.8285, 0.5994, 0.7724], ["Al", 0.6829, 0.7092, 0.1495], ["Hf", 0.4708, 0.3688, 0.7465], ["O", 0.2413, 0.0719, 0.1222], ["Hf", 0.6817, 0.6965, 0.68], ["O", 0.226, 0.0212, 0.3996], ["N", 0.1495, 0.036, 0.8922], ["O", 0.5206, 0.7959, 0.7121], ["O", 0.126, 0.4825, 0.81], ["O", 0.1303, 0.8512, 0.2012], ["O", 0.1407, 0.2184, 0.7127], ["O", 0.5963, 0.0355, 0.6606], ["Hf", 0.0965, 0.9774, 0.058], ["O", 0.2288, 0.3132, 0.2368], ["O", 0.8254, 0.2632, 0.2354], ["O", 0.5578, 0.6282, 0.2152], ["Hf", 0.6912, 0.184, 0.5997], ["Hf", 0.2105, 0.0993, 0.5872], ["Al", 0.2378, 0.1343, 0.2708], ["N", 0.7194, 0.7986, 0.8349], ["N", 0.9943, 0.4139, 0.0952], ["O", 0.989, 0.6796, 0.3261], ["Hf", 0.8978, 0.776, 0.8801], ["O", 0.4611, 0.2005, 0.0564], ["N", 0.6089, 0.5173, 0.6912], ["O", 0.1613, 0.6124, 0.1619], ["Hf", 0.9055, 0.1233, 0.3234]]}, "structure_after_r2scan": {"lattice_angstrom": [[11.1, 0.024, -0.044], [0.024, 11.242, -0.096], [-0.044, -0.096, 11.069]], "sites_fractional": [["Hf", 0.8988, 0.406, 0.4988], ["O", 0.9239, 0.956, 0.4128], ["N", 0.7377, 0.3557, 0.5744], ["Hf", 0.181, 0.433, 0.1056], ["Hf", 0.8104, 0.6409, 0.3704], ["Hf", 0.0002, 0.714, 0.1503], ["O", 0.0644, 0.4502, 0.3941], ["Hf", 0.4447, 0.3072, 0.2061], ["Hf", 0.7576, 0.4228, 0.7506], ["O", 0.4394, 0.5739, 0.4639], ["Al", 0.1145, 0.3022, 0.3756], ["N", 0.7639, 0.4683, 0.3717], ["O", 0.2964, 0.5652, 0.9866], ["Hf", 0.7808, 0.989, 0.058], ["Hf", 0.3212, 0.1194, 0.944], ["Hf", 0.6042, 0.4679, 0.4976], ["Hf", 0.9736, 0.8553, 0.5621], ["O", 0.1672, 0.5725, 0.573], ["Hf", 0.7414, 0.9692, 0.7492], ["O", 0.3947, 0.1015, 0.5549], ["O", 0.634, 0.2771, 0.7772], ["O", 0.2944, 0.9551, 0.6802], ["O", 0.0827, 0.1612, 0.2909], ["Hf", 0.6114, 0.2601, 0.9649], ["O", 0.2665, 0.7104, 0.7639], ["O", 0.6159, 0.3643, 0.1288], ["Al", 0.2586, 0.5698, 0.8358], ["O", 0.1197, 0.7691, 0.4784], ["O", 0.659, 0.8486, 0.0729], ["N", 0.0677, 0.9893, 0.6444], ["N", 0.7818, 0.8529, 0.5865], ["O", 0.482, 0.325, 0.5638], ["O", 0.4044, 0.9653, 0.9175], ["O", 0.8933, 0.9737, 0.8695], ["Hf", 0.2818, 0.732, 0.0938], ["O", 0.7475, 0.1663, 0.0316], ["O", 0.549, 0.8997, 0.4428], ["N", 0.9679, 0.6392, 0.9752], ["O", 0.3932, 0.2209, 0.8133], ["Hf", 0.55, 0.8525, 0.9168], ["O", 0.4492, 0.7242, 0.0048], ["O", 0.7745, 0.0049, 0.237], ["N", 0.8273, 0.1243, 0.694], ["Hf", 0.8469, 0.529, 0.0331], ["Hf", 0.2285, 0.8496, 0.362], ["O", 0.9896, 0.2517, 0.8872], ["N", 0.9238, 0.6015, 0.533], ["Hf", 0.0053, 0.5823, 0.7012], ["O", 0.7801, 0.3746, 0.9405], ["Al", 0.0684, 0.6054, 0.4451], ["O", 0.9367, 0.4112, 0.6847], ["O", 0.9698, 0.2476, 0.4534], ["Al", 0.7032, 0.356, 0.2674], ["O", 0.3605, 0.7917, 0.5044], ["O", 0.7371, 0.115, 0.4385], ["Hf", 0.4584, 0.9336, 0.5999], ["N", 0.8282, 0.6394, 0.1799], ["O", 0.9292, 0.8631, 0.06], ["O", 0.562, 0.3409, 0.3472], ["O", 0.6444, 0.012, 0.9087], ["N", 0.3611, 0.7778, 0.2572], ["O", 0.3818, 0.462, 0.1597], ["Hf", 0.7291, 0.9334, 0.4127], ["O", 0.6942, 0.7824, 0.3089], ["O", 0.3555, 0.5053, 0.7265], ["O", 0.2326, 0.2526, 0.478], ["O", 0.9558, 0.0914, 0.105], ["O", 0.6683, 0.6027, 0.012], ["Hf", 0.4981, 0.5495, 0.0471], ["Hf", 0.3285, 0.6361, 0.597], ["Hf", 0.9075, 0.2623, 0.0501], ["Hf", 0.5025, 0.7275, 0.3659], ["N", 0.0181, 0.7709, 0.7388], ["O", 0.655, 0.6496, 0.4911], ["Al", 0.3937, 0.2297, 0.4696], ["Hf", 0.1755, 0.8748, 0.7897], ["O", 0.2142, 0.3123, 0.968], ["Al", 0.1217, 0.3251, 0.8357], ["O", 0.1727, 0.8202, 0.976], ["Hf", 0.9916, 0.1035, 0.7753], ["O", 0.5118, 0.4169, 0.9219], ["O", 0.3929, 0.1752, 0.3175], ["O", 0.8295, 0.6016, 0.7719], ["Al", 0.6814, 0.71, 0.1479], ["Hf", 0.4683, 0.3668, 0.7469], ["O", 0.2441, 0.0711, 0.1227], ["Hf", 0.6832, 0.6952, 0.6791], ["O", 0.228, 0.0199, 0.3987], ["N", 0.1482, 0.0364, 0.8943], ["O", 0.5206, 0.7977, 0.7121], ["O", 0.1285, 0.4824, 0.8098], ["O", 0.1321, 0.8523, 0.2021], ["O", 0.1408, 0.2165, 0.7145], ["O", 0.5974, 0.0369, 0.6584], ["Hf", 0.0972, 0.9793, 0.0599], ["O", 0.2297, 0.3144, 0.2391], ["O", 0.8251, 0.2607, 0.2348], ["O", 0.5585, 0.6284, 0.2154], ["Hf", 0.6902, 0.1851, 0.5993], ["Hf", 0.2092, 0.0975, 0.5882], ["Al", 0.2401, 0.132, 0.273], ["N", 0.7202, 0.7997, 0.8338], ["N", 0.9928, 0.4144, 0.0977], ["O", 0.9897, 0.6781, 0.3275], ["Hf", 0.8987, 0.7762, 0.881], ["O", 0.4602, 0.2005, 0.0555], ["N", 0.6088, 0.5191, 0.6907], ["O", 0.1604, 0.6147, 0.1594], ["Hf", 0.906, 0.1218, 0.3221]]}, "run_times": ["r²SCAN and HSE06 on the channel in our DFT code, 2 runs (3 to 12 atoms): 24 to 45 s each on 16 vCPUs (AMD EPYC, Intel Xeon).", "melt, quench and vibrations of the glass with PET-MAD, 6 runs (109 atoms): 2,021 to 3,197 s each on 4 vCPUs (AMD EPYC).", "r²SCAN relaxation of the glass in our DFT code, 6 runs (109 atoms): 165 to 440 s each on 16 vCPUs (AMD EPYC).", "levels of the glass in our DFT code, once with HSE06 and twice with dielectric-dependent PBE0, 6 runs (109 atoms): 573 to 859 s each on 16 vCPUs (AMD EPYC, Intel Xeon).", "melt and quench of the film with PET-MAD, 16 runs (137 atoms): 1,731 to 6,063 s each on 4 vCPUs (AMD EPYC).", "relaxation of the sheet on the film with PET-MAD and D3, 16 runs (173 atoms): 442 to 648 s each on 4 vCPUs (AMD EPYC).", "r²SCAN+rVV10 relaxation of the stack in our DFT code, 16 runs (173 atoms): 139 to 261 s each on 16 vCPUs (AMD EPYC, Intel Xeon)."]}